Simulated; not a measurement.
{"formula": "AgAl3As2Se2", "space_group": "P-4m2", "property": "electronic permittivity and Born charges", "method": {"name": "HSE06 perturbation theory, with the ions held, on the structure from r²SCAN", "program": "dft", "known_error": "In our tests of HSE06 on 19 crystals without moments, the electronic permittivity was typically 2% from the measured one, and at worst 35% too low."}, "notes": ["The indices and the reflectance, at normal incidence, hold well below the gap and above the vibrations, and the polarisability is by Clausius and Mossotti's relation. A single permittivity is a mean over directions, and the single index and the reflectance follow from the mean electronic permittivity. The principal indices are listed lowest first, and the birefringence is their spread.", "Tensors have x along a and y in the plane of a and b, and a Born tensor is that of the atom at its site's listed position, with a row for each direction of the field. An element's sites are numbered in the structure's order.", "The structure's stability wasn't tested in HSE06.", "The remaining notes are on the crystal's structure and ground state.", "r²SCAN puts Cu's and Ag's filled d levels too high, so such a compound's gap is typically 0.6 to 1.1 eV too narrow, and can close."], "values": {"electronic_permittivity": 6.87, "refractive_index": 2.62, "principal_refractive_indices": [2.618, 2.618, 2.626], "birefringence": 0.008, "reflectance_below_the_gap": 0.2, "electronic_polarisability_Å3_per_formula_unit": 30.1, "electronic_permittivity_tensor": [[6.85, 0, 0], [0, 6.85, 0], [0, 0, 6.9]], "born_charges_e": [{"site": "Ag", "mean": 1.23, "tensor": [[1.04, 0, 0], [0, 1.04, 0], [0, 0, 1.63]]}, {"site": "Al1", "mean": 1.99, "tensor": [[2.08, 0, 0], [0, 2.08, 0], [0, 0, 1.81]]}, {"site": "Al2", "mean": 2.33, "tensor": [[2.36, 0, 0], [0, 2.59, 0], [0, 0, 2.05]]}, {"site": "As", "mean": -1.99, "tensor": [[-2.19, 0, 0], [0, -1.96, 0], [0, 0, -1.81]]}, {"site": "Se", "mean": -1.96, "tensor": [[-2.49, 0, 0], [0, -1.43, 0], [0, 0, -1.96]]}]}, "structure": {"cell": {"a": 3.989, "c": 11.963}, "sites": [["Ag", "1a", 0, 0, 0], ["Al", "1d", 0, 0, 0.5], ["Al", "2f", 0.5, 0.5, 0.2622], ["As", "2g", 0, 0.5, 0.3806], ["Se", "2g", 0, 0.5, 0.8536]], "relaxed_in": "r²SCAN", "starting_structure": "a calculated one, made by putting other elements into a structure from the Materials Project or the Crystallography Open Database and relaxing it with the learned potential PET-OMat"}, "ground_state": {"method": "r²SCAN", "program": "dft", "energy_above_hull_meV_per_atom": 18, "magnetic_order": "none"}, "run_times": {"this_property": ["HSE06 single point (8 atoms, 32 k-points): 13 s on 16 vCPUs (AMD EPYC).", "HSE06 DFPT permittivity and Born charges with their ground state (8 atoms, 32 k-points, 400-point k-mesh for the field's response in a reduced basis, 32-point k-mesh for the exact exchange in that response): 16 min on 32 vCPUs (AMD EPYC).", "Together these used 8.3 vCPU-hours."]}}